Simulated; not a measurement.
{"formula": "Ti5TaCo4", "space_group": "P4/mmm", "property": "electric field gradients and quadrupole couplings", "method": {"name": "r²SCAN", "program": "dft", "known_error": "In our tests on 74 crystals, none a known magnet or with a U, 83 quadrupole couplings lay typically 10% from the measured ones, but small ones can be far off, and in four salts with nearly degenerate d orbitals Fe's Mössbauer splittings were mostly 1.6 to 3 times too large."}, "notes": ["The gradients are for atoms at rest. Vzz is the tensor's principal value of largest size. A coupling is the size of eQVzz/h, for the isotope's tabulated quadrupole moment Q (Stone, IAEA, INDC(NDS)-0833, 2021). A site's number counts its element's sites in the structure's order.", "Spin–orbit coupling is left out, which can move the gradients at and beside Ta. In our tests it moved some heavy elements' by next to nothing, and Bi's in Bi₂Se₃ by over half.", "The gradients are those of the magnetic state, whose order, uneven filling of the orbitals or slight distortion can give a site a gradient or an asymmetry that the structure's symmetry forbids. Where it makes a site's atoms differ, the largest is given. An NQR line leaves out the hyperfine field of that order, which would split it.", "The remaining notes are on the crystal's structure and ground state.", "r²SCAN puts the magnetic metals Cr, Fe and Co too low in energy beside many of their compounds, so one that has been made can seem unstable, most of all where that element is among its competing phases.", "r²SCAN can give a metal moments that are too large, or that the real one lacks, and can choose the wrong order."], "caution": "Some of these results are doubtful; see the notes after them.", "structure": {"cell": {"a": 2.986, "c": 15.916}, "sites": [["Ti", "1a", 0, 0, 0], ["Ti", "2g", 0, 0, 0.1879], ["Ti", "2g", 0, 0, 0.3766], ["Ta", "1d", 0.5, 0.5, 0.5], ["Co", "2h", 0.5, 0.5, 0.0937], ["Co", "2h", 0.5, 0.5, 0.282]], "relaxed_in": "r²SCAN", "starting_structure": "a calculated one from the Alexandria database"}, "values": {"sites": {"Ti1": {"Vzz_1e21_V_per_m2": 0.17, "asymmetry": 0.0, "isotope": "49Ti", "quadrupole_coupling_size_MHz": 0.999, "highest_NQR_line_MHz": 0.214}, "Ti2": {"Vzz_1e21_V_per_m2": -0.07, "asymmetry": 0.0, "isotope": "49Ti", "quadrupole_coupling_size_MHz": 0.431, "highest_NQR_line_MHz": 0.092}, "Ti3": {"Vzz_1e21_V_per_m2": 0.45, "asymmetry": 0.0, "isotope": "49Ti", "quadrupole_coupling_size_MHz": 2.66, "highest_NQR_line_MHz": 0.571}, "Ta": {"Vzz_1e21_V_per_m2": 3.26, "asymmetry": 0.0, "isotope": "181Ta", "quadrupole_coupling_size_MHz": 250, "highest_NQR_line_MHz": 53.5}, "Co1": {"Vzz_1e21_V_per_m2": -0.02}, "Co2": {"Vzz_1e21_V_per_m2": -0.66, "asymmetry": 0.0, "Vzz_axis": "along c", "isotope": "59Co", "quadrupole_coupling_size_MHz": 6.67, "highest_NQR_line_MHz": 1.43}}}, "ground_state": {"method": "r²SCAN", "program": "dft", "energy_above_hull_meV_per_atom": 17, "magnetic_order": "ferromagnetic", "kind_of_order_is_decided_in_this_method": false}, "notes_on_the_results": {"notes": ["By Löwdin's projections, Co1's d orbitals hold 7.78 electrons, and dxy + dx²−y² − (dxz + dyz)/2 − dz² is 0.00, with z along the axis of Vzz; Co2's d orbitals hold 7.80 electrons, and dxy + dx²−y² − (dxz + dyz)/2 − dz² is 0.00, with z along the axis of Vzz. These counts move charge from anions to cations, so they compare only between sites with like neighbours, and to about 0.03 electron. A positive imbalance makes Vzz more positive, but uneven p orbitals, which aren't counted, often outweigh it.", "At Ti1, Ti2, Ti3 and Ta, a coarser mesh of k-points may change the gradient by up to a quarter, or by 0.04 × 10²¹ V/m² where it is small.", "At Co1 the asymmetry comes out as 0.00, with Vzz along c, and 59Co's coupling and highest NQR line as 0.212 and 0.045 MHz. Only Vzz is given as a value, and it shows only that the gradient is near zero, since in a metal so small a one may be mostly the k-mesh's noise.", "The remaining notes are on the crystal's structure and ground state.", "The magnetic order is undecided, since the lowest states are too close to rank with confidence."]}, "run_times": {"this_property": ["r²SCAN single point with electric field gradients, 2 runs (10 atoms, spin-polarised): 44 s (1,350 k-points) and 65 s (2,888 k-points) on 16 vCPUs (AMD EPYC).", "r²SCAN single point (10 atoms, 676 k-points, spin-polarised): 36 s on 16 vCPUs (AMD EPYC).", "Together these used 39 vCPU-minutes."]}}